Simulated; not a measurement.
{"formula": "BaCuTeF", "space_group": "P4/nmm", "property": "the gap, split-off energies, and Rashba and valley splittings of an insulator", "method": {"name": "a study of the band edges with spin–orbit coupling, starting from the crystal as relaxed in r²SCAN", "program": "dft", "settings": {"functional": "r2SCAN"}, "run_in": "r²SCAN with spin–orbit coupling", "as_run": ["The DFT code calculated the crystal again in r²SCAN with spin–orbit coupling, self-consistently and with no atom moved."], "in_general": "The DFT code finds the band edges self-consistently with spin–orbit coupling, on the ground state's structure. A Rashba or other linear coefficient is half the slope at which the spins' branches part, from where time reversal joins them. In r²SCAN, split-off energies lie typically 5% under the measurements in Carrier and Wei (arXiv:cond-mat/0403409). One giant Rashba splitting matches Sakano's photoemission (arXiv:1205.3005). The gaps are too narrow. The DFT code gives the levels and spins. Our own scripts take their differences and slopes, and take the crystal field out of a split-off energy by Hopfield's model."}, "notes": ["The DFT code calculated the crystal again in r²SCAN with spin–orbit coupling, self-consistently and with no atom moved.", "The crystal has an inversion, which with time reversal keeps every level twofold, so no band's spins are split."], "values": {"band_gap_with_spin–orbit_coupling_in_r²SCAN_in_eV": 1.07, "split-off_energy_of_the_valence_edge_in_r²SCAN_in_eV": null, "spin_splitting_at_the_valence_edge_in_r²SCAN_in_meV": 0, "linear_coefficient_of_the_valence_edge's_spin_splitting_in_r²SCAN_in_eV_Å": 0, "share_of_Rashba's_pattern_in_the_valence_edge's_spins_in_r²SCAN_in_%": 0, "share_of_the_valence_edge's_spins_on_one_axis_in_r²SCAN_in_%": null, "overall_share_of_the_valence_edge's_spins_on_one_axis_in_r²SCAN_in_%": null, "split-off_energy_of_the_conduction_edge_in_r²SCAN_in_eV": null, "spin_splitting_at_the_conduction_edge_in_r²SCAN_in_meV": 0, "linear_coefficient_of_the_conduction_edge's_spin_splitting_in_r²SCAN_in_eV_Å": 0, "share_of_Rashba's_pattern_in_the_conduction_edge's_spins_in_r²SCAN_in_%": 0, "share_of_the_conduction_edge's_spins_on_one_axis_in_r²SCAN_in_%": null, "overall_share_of_the_conduction_edge's_spins_on_one_axis_in_r²SCAN_in_%": null, "valley_splitting_of_the_valence_edge_in_r²SCAN_in_meV": 0}, "structure": {"origin_choice": 2, "cell": {"a": 4.422, "c": 9.415}, "sites": [["Ba", "2c", 0.25, 0.25, 0.3433], ["Cu", "2a", 0.75, 0.25, 0], ["Te", "2c", 0.25, 0.25, 0.8401], ["F", "2b", 0.75, 0.25, 0.5]], "relaxed_in": "r²SCAN", "starting_structure": "a calculated one from the Materials Project"}, "notes_on_the_results": {"notes": ["Band gap with the coupling: 1.07 eV, direct, at Γ, against 1.23 eV without it.", "Without the coupling, neither edge is a threefold level that lies clear of the other bands, so no split-off energy is given."]}, "run_times": {"this_calculation": ["r²SCAN+SOC single point with band energies (8 atoms, 75 k-points, with a search for the band edges over many further k-points): 19 s on 16 vCPUs (Intel Xeon)."]}}